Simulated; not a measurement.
{"formula": "AgNi2RuO6", "space_group": "R3", "property": "band gap", "method": {"name": "HSE06, without phonons or spin–orbit coupling", "program": "dft", "known_error": "In our tests on 44 magnetic insulators of 3d metals, HSE06 missed the measured gap, mostly an edge of absorption, by 0.7 eV on average, and was usually too wide."}, "notes": ["The least direct gap is taken within one spin.", "HSE06's band edges were sought on its k-mesh, at points where the ground state's bands lie at or near their edges, and where its own levels pointed to a narrower gap. So a place that symmetry doesn't fix is usually taken from those bands, and is only rough.", "An atomic sphere holds only a third to three quarters of a 4d or 5d ion's spin.", "Coordinates of k are in the reciprocal axes of the conventional cell.", "The remaining notes are on the crystal's structure and ground state.", "r²SCAN+U can choose the wrong magnetic order, or give one to a crystal that really has none."], "caution": "Some of these results are doubtful; see the notes after them.", "structure": {"cell": {"a": 5.136, "c": 14.003}, "sites": [["Ag", "3a", 0, 0, 0], ["Ni", "3a", 0, 0, 0.2038], ["Ni", "3a", 0, 0, 0.7073], ["Ru", "3a", 0, 0, 0.5067], ["O", "9b", 0.0023, 0.3485, 0.7778], ["O", "9b", 0.0597, 0.6915, 0.2689]], "relaxed_in": "r²SCAN+U (U = 2.4 eV on Ni)", "starting_structure": "a calculated one from the Alexandria database"}, "values": {"band_gap_eV": 1.19, "gap_type": "indirect", "valence_top_at": "near k = (0.52, −0.17, 0.08)", "conduction_bottom_at": "zone-boundary point k = (0, 0.5, 1)", "least_direct_gap_eV": 1.32, "least_direct_gap_at": "near k = (0.49, −0.15, 0.03)", "sizes_of_the_largest_moments_within_atomic_spheres_μB": {"Ni": 1.66, "Ru": 1.42, "Ag": 0.6, "O": 0.21}}, "ground_state": {"method": "r²SCAN+U", "program": "dft", "energy_above_hull_meV_per_atom": 54, "band_gap_eV": 0.3, "magnetic_order": "ferrimagnetic"}, "notes_on_the_results": {"notes": ["Both edges belong to the majority spin.", "HSE06 can hold up moments and open a false gap in a compound of a 4d or 5d metal that is really a metal, as many ruthenates and molybdates are.", "The remaining notes are on the crystal's structure and ground state.", "The ground state leaves out spin–orbit coupling, which is strong on Ru, and can change or remove the moments, and with them the order and any gap."]}, "run_times": {"this_property": ["HSE06 single point with band energies (10 atoms, 4×4×4 k-mesh, bands at 5 k-points, spin-polarised): 39 s on 16 vCPUs (AMD EPYC)."]}}